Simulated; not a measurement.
{"formula": "Rb4Np3PuSe8", "space_group": "R-3m", "property": "Mössbauer parameters", "of": {"nucleus": "237Np"}, "method": {"name": "r²SCAN+rVV10", "program": "dft", "known_error": "In our tests its isomer shifts missed 6 measured ones by 6 mm/s on average, of a range of 92."}, "notes": ["The parameters are for atoms at rest. They are calculated with harder PAW data than usual. Velocities are for the γ ray of 59.54 keV. The coupling is eQVzz, for the ground level's tabulated quadrupole moment Q of +3886 mb (Stone, IAEA, INDC(NDS)-0833, 2021).", "The isomer shift is against NpAl₂, from the density at the nucleus by a straight line that is fitted to the measured shifts of 6 sites. So few sites, of which only one is in a metal, make the known error itself unsure. The one of Np(VI) was missed by 16 mm/s when it was left out of the fit. We haven't compared this nucleus's calculated couplings with measured ones.", "Spin–orbit coupling is left out, which can move the gradients at and beside Np and Pu. In our tests it moved some heavy elements' by next to nothing, and Bi's in Bi₂Se₃ by over half.", "The gradients are those of the magnetic state, whose order, uneven filling of the orbitals or slight distortion can give a site a gradient or an asymmetry that the structure's symmetry forbids.", "The remaining notes are on the crystal's structure and ground state.", "A partly filled 5f shell has several states in r²SCAN, and a calculation can end in one that is up to 0.1 eV per atom above the lowest, with another gap and another ranking of the magnetic orders.", "The ground state's moments on neptunium and plutonium are the spins alone, without the orbital moments that spin–orbit coupling brings. The real moments on neptunium and plutonium, and their order, may be quite different, or they may vanish.", "r²SCAN puts the filled 5f levels of neptunium and plutonium too high and the empty ones too low, so the real gap may be much wider than r²SCAN's.", "r²SCAN+rVV10 can choose the wrong magnetic order, or give one to a crystal that really has none."], "caution": "The crystal's structure or ground state is in some doubt; see the notes after the results.", "values": {"sites": {"Np": {"isomer_shift_mm_per_s": 24, "quadrupole_coupling_mm_per_s": null}}}, "structure": {"cell": {"a": 8.653, "c": 23.642}, "sites": [["Rb", "3a", 0, 0, 0], ["Rb", "9e", 0.5, 0, 0], ["Np", "9d", 0.5, 0, 0.5], ["Pu", "3b", 0, 0, 0.5], ["Se", "6c", 0, 0, 0.234], ["Se", "18h", 0.1668, 0.8332, 0.0998]], "relaxed_in": "r²SCAN+rVV10", "starting_structure": "a calculated one from the Alexandria database"}, "ground_state": {"method": "r²SCAN+rVV10", "program": "dft", "energy_above_hull_meV_per_atom": 0, "magnetic_order": "ferromagnetic", "kind_of_order_is_decided_in_this_method": false}, "notes_on_the_results": {"notes": ["At Np the calculation gives a quadrupole coupling eQVzz of −12.14 to +19.50 mm/s, from Vzz = −6.20 to +9.97 and η = 0.18 to 0.96, with Vzz in 10²¹ V/m².", "No quadrupole coupling is given as a value, since the f shell may be partly filled, and this calculation can't be relied on for which of its orbitals are filled.", "No hyperfine field is given, since at Np it usually comes mostly from the 5f electrons' orbital moment, which needs spin–orbit coupling.", "The remaining notes are on the crystal's structure and ground state.", "A distortion to a lower symmetry strains the crystal by up to 0.2%, which is averaged out in the structure that is given."]}, "run_times": {"this_property": ["r²SCAN+rVV10 single point with electric field gradients, with its SCF unconverged (16 atoms, 108 k-points, spin-polarised, 800 eV cutoff): 26 min on 16 vCPUs (Intel Xeon).", "r²SCAN+rVV10 single point with electric field gradients (16 atoms, 108 k-points, spin-polarised, 800 eV cutoff): 24 min on 16 vCPUs (Intel Xeon).", "Together these used 13 vCPU-hours."]}}